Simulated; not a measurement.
{"step": "MoO2I2* + H* → MoO2I* + HI*", "face": "Mo(111)", "about": "Part of a network of reactions for the thermal atomic layer deposition of Mo on itself. The slab was cut from the crystal at rev-vdW-DF2's lattice (a = 3.149 Å), and is 9.7 Å thick, with its lowest 50% of atoms held. In rev-vdW-DF2 its surface energy is 8% above that of the lowest face that was tried, (110). In rev-vdW-DF2's tests of this slab with Cl, CO and an adatom, a finer k-mesh than the energies' moved an energy of adsorption by up to 0.03 eV (1.5%), a wider cell (where the site was the same) by 0.010 eV (0.6%), and more held layers by 0.06 eV (3.7%), where the percentages are of those energies' mean size.", "method": "Plane-wave PAW DFT in our DFT code. rev-vdW-DF2 made the structures and vibrations, from starts that learned potentials proposed, and r²SCAN+rVV10, optB88-vdW and RPBE are single points on those structures. optB88-vdW is close kin to rev-vdW-DF2, so their agreement shows little, and RPBE has no dispersion, so it binds large fragments too weakly. A star marks what is adsorbed. Each fragment is alone in its cell on a clean face, where a film that grows is crowded and rough. Energies are electronic, with no zero-point energy unless they say so. The slab is Mo84, with its lowest 42 atoms held, in a cell of 1.20 nm² by 25 Å, with a dipole correction. Its k-mesh is 2×2 shifted for structures and 3×3 shifted for energies, which are extrapolated from a Gaussian smearing of 0.2 eV. Each energy had a search for lower electronic states. rev-vdW-DF2's also tested for a magnet, and the other methods have spin only where it found one. Wavenumbers are with the slab held still, so by the reduced mass the stretch of a bond to one of its atoms is too low, by up to about half where that atom is much the lighter. Reactants and products are each at their lowest found, and apart, from runs that aren't among those timed here. For a metal complex that any cycle doses, a whole silane, H2, O2, O3 and N2O, that is only among the forms in which it lands from the gas. Atoms count as bonded within 1.22 times the sum of their covalent radii plus 0.1 Å, and hollows of different stacking aren't told apart.", "search": "The learned potential PET-MAD began 36 scans and 80 guesses with the bonds half made, and refined the lowest. DFT tried 1 of the lowest paths, and a lower one may exist. Moves between sites and conformers are taken to be faster than the step. One calculator jumped between all these structures, which is the likely cause of any warning on its trajectory's energy.", "known_errors": ["Against 15 barriers of small molecules on Ru, Rh, Ir and NiAl, derived from measurements (three are those of functionals that match molecular beams, one of them RPBE), the mean absolute error was 0.41 eV (46% of the mean size) in rev-vdW-DF2, 0.50 (55%) in r²SCAN+rVV10, 0.35 (39%) in optB88-vdW and 0.16 (18%) in RPBE. On average rev-vdW-DF2 put the 7 from the gas 0.56 eV (77%) too low, the 5 splittings on the surface 0.29 eV (31%) too low and the 3 recombinations 0.28 eV (22%) too high. In rev-vdW-DF2, 29 differences between them of over 0.2 eV (0.87 on average) were 58% off, and 86% had the right sign. So rev-vdW-DF2 missed our pass mark (0.2 eV and 25%, with differences under 50% off and 85% right in sign). RPBE met it. Trends between faces are barely tested. No measured case had a halogen, a precursor or a large ligand, or was on Mo or a silicide.", "In all 26 whole reactions that were checked against tabulated enthalpies (of metal halides, carbonyls and RuO₄), all four methods put the way from the gaseous precursor to the film too far uphill, by a mean 1.6 to 1.9 eV a molecule (47% to 57% of the mean size). Their spread doesn't show this error, and how it's shared among the steps is unknown.", "A random 162 steps were searched again on PET-MAD alone, about three times as hard and from another seed. In rev-vdW-DF2 its top was over 0.1 eV lower (about 14% of a typical barrier) in 24, and that much higher in 11. Only 10 of the lower ones were converged saddles that lead to the products, and those were at most 0.5 eV lower.", "As a test of the program alone, VASP made r²SCAN+rVV10 single points on the same structures for 1099 steps of smaller fragments without spin. Its barriers differed from our DFT code's by a mean 0.004 eV (0.6% of their mean size), and by at most 0.03."], "outcome": "On the lowest proposed path DFT found no saddle, and its products relaxed straight back to the reactants. The path may rise further, so the barrier is a lower bound for it. The top is no stationary point: DFT relaxed it with its reacting coordinates held where PET-MAD's path was highest, and with springs on any other bond within the adsorbate that was about to part.", "reaction_energy_eV": {"rev-vdW-DF2": 2.28, "r²SCAN+rVV10": 2.48, "optB88-vdW": 2.32, "RPBE": 2.22, "range": "0.26 eV, 11% of their mean size (0.20 eV without RPBE)", "signs": "agree"}, "in_rev-vdW-DF2": {"apart": {"MoO2I2*": "Mo to 7 Mo; I to 1 Mo; I to 3 Mo; O to 2 Mo (×2)", "H*": "H to 2 Mo", "MoO2I*": "Mo to 7 Mo; I to 1 Mo; O to 2 Mo (×2)", "HI*": "I to 3 Mo"}, "along_the_path": {"before": {"eV_against_the_top_on_the_structures_mesh": -1.97, "parting_Mo1–I3_Å": 2.98, "forming_I3–H6_Å": 3.93, "bonded": "Mo to 7 Mo; I to 3 Mo (×2); O to 2 Mo; O to 1 Mo; H to 3 Mo"}, "top": {"eV_against_the_top_on_the_structures_mesh": 0.0, "parting_Mo1–I3_Å": 4.75, "forming_I3–H6_Å": 1.73, "bonded": "Mo to 7 Mo; I to 3 Mo (×2); O to 2 Mo; O to 1 Mo; H to 2 Mo"}}, "at_the_top": {"bonds_to_the_slab_Å": {"Mo1–Mo(s)": [2.56, 2.68, 2.83, 2.95, 3.0, 3.01, 3.25], "I2–Mo(s)": [2.82, 2.89, 3.27], "I3–Mo(s)": [2.96, 3.12, 3.22], "O4–Mo(s)": [2.02, 2.11], "O5–Mo(s)": [1.84], "H6–Mo(s)": [2.0, 2.13]}, "own_bonds_Å": {"Mo1–I2": 2.96, "Mo1–O4": 1.98, "Mo1–O5": 2.06, "I3–H6": 1.73}, "bader_charge_e": -2.1, "bader_charges_e": {"Mo1": 0.79, "I2": -0.39, "I3": -0.22, "O4": -1.06, "O5": -0.97, "H6": -0.26}, "work_function_eV": {"clean": 4.27, "with_it": 4.44}, "d_band_centre_of_the_bonded_atoms_when_clean_eV": -0.15, "largest_move_of_a_slab_atom_Å": 0.26, "wavenumbers_cm-1": "644i 122i 50 71 73 79 112 125 137 193 241 320 346 398 476 505 657 1384"}}, "notes": ["In rev-vdW-DF2, r²SCAN+rVV10, optB88-vdW the top lies below the reactants or the products, so the barrier is only the rise to the higher of those."], "doubts": ["Some of these results are doubtful; see the notes after them."], "notes_on_the_results": {"doubts": ["MoO2I2* is 0.21 eV higher in rev-vdW-DF2 in the lowest pose found with no bond past the usual limit.", "MoO2I* has a pose 0.33 eV lower in rev-vdW-DF2 that counts as broken, though its Mo–I distance is only 3.57 Å, so its energy depends on where a bond is taken to end."]}, "run_times": ["a search for a fragment's poses with the learned potential PET-MAD (89 atoms): 998 s on 16 vCPUs (AMD EPYC).", "a search for a step's saddles with the learned potential PET-MAD (90 atoms): 1,727 s on 16 vCPUs (Intel Xeon).", "rev-vdW-DF2 search for a saddle and its ends in our DFT code, with the learned potential PET-MAD choosing the steps (90 atoms): 1,886 s on 16 vCPUs (Intel Xeon).", "rev-vdW-DF2 relaxation of a slab in our DFT code (84 atoms): 71 s on 16 vCPUs (Intel Xeon).", "rev-vdW-DF2 single point on a slab in our DFT code, with a search for lower electronic states, 3 runs (84 to 90 atoms): 55 to 1,737 s each on 16 vCPUs (AMD EPYC, Intel Xeon).", "r²SCAN+rVV10 single point on a slab in our DFT code, with a search for lower electronic states, 2 runs (84 to 90 atoms): 183 to 668 s each on 16 vCPUs (AMD EPYC, Intel Xeon).", "optB88-vdW single point on a slab in our DFT code, with a search for lower electronic states, 2 runs (84 to 90 atoms): 81 to 101 s each on 16 vCPUs (Intel Xeon).", "RPBE single point on a slab in our DFT code, with a search for lower electronic states, 2 runs (84 to 90 atoms): 76 to 168 s each on 16 vCPUs (AMD EPYC, Intel Xeon).", "rev-vdW-DF2 force constants of an adsorbate by finite differences in our DFT code (90 atoms): 1,280 s on 16 vCPUs (Intel Xeon)."]}